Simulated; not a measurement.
{"reaction": "[Ru(H₂O)₆]³⁺ + CH₅N ⇌ [Ru(CH₅N)(H₂O)₅]³⁺ + H₂O", "what": "Binding of CH₅N, to give Ru(III) with 1 × methylamine, at a net charge of +3", "ligand": {"name": "methylamine", "as_a_neutral_molecule": "CH₅N", "SMILES_without_its_movable_protons,_and_with_its_donors_numbered": "C[NH2:1]"}, "about": "An equilibrium in water at 25 °C and infinite dilution, of the sort that decides what wet etches, cleans and polishes dissolve and keep in solution. A complex here has one central atom, and is given in its lowest form found, with whatever number of bound waters that has. Ions and ligands are crossed to fill series, so many of these species would really precipitate, polymerise or react further, or form too slowly to be seen, and none of that is considered.", "series": ["Binding of CH₅N, to give M(III) with 1 × methylamine, at a net charge of +3", "Binding of L, with a charge of 0, to give Ru(III) with 1 × L, at a net charge of +3", "Binding of CH₅N, to give Ru(III) with n × methylamine, at a net charge of +3"], "method": {"solvent": "There are two models of the water, both inside a continuum. The fuller one gives each solute 12 explicit outer waters, beyond any that are bound to its centre. The other has no outer waters. The continuum has no hydrogen bonds, and hydrates small or highly charged ions too weakly, so without outer waters a reaction that neutralises charge is often too favourable by many powers of ten.", "structures": "The learned potential OrbMol-v2, with a cheap continuum and corrections from DFT, searched the number of bound waters, the donors, the protons' places, the shape and the conformation. The lowest forms were then relaxed in B3LYP-D4 by PySCF, in C-PCM water with SMD's radii, with def2-SVP on H to F, def2-TZVP on heavier atoms (less the main groups' f functions), and diffuse functions on N, chalcogens and halogens. They were ranked by their free energy in ωB97M-V, the main method, less 8 kJ/mol for each bound water, which is our estimate of its gain from outer waters. The lowest was given outer waters, as were any close second and any likely form with one or two more bound waters, which may last only among outer ones. The lowest of those was then taken, by that method and the potential's vibrations, or by DFT's own where those were in doubt. It's used in every method. The model with no outer waters uses the form from which that cluster was begun, which needn't be its own lowest. Except under its clusters, a species is described below as it is with no outer waters.", "outer_waters": "The learned potential searched about 250 arrangements of the outer waters on that form, and B3LYP-D4 relaxed the whole of the likeliest cluster in which the solute keeps its protons and ligands. Its vibrations are from one-sided differences of DFT's forces, less the potential's estimate of their anharmonic error. A solute X has the chemical potential of X(H₂O)₁₂, less that of (H₂O)₁₂ at a twelfth of the liquid's concentration. One minimum so stands for the liquid's many arrangements. Bound waters may come off as it relaxes, which leaves more than 12 outer ones, and those further ones are subtracted at water's own chemical potential. The solute's conformation isn't searched again among the waters, so it may keep an inner hydrogen bond that they would really open. A free ligand, or an ion with only water's ligands, usually has the mean of two or three independent searches. Any CCSD(T) value with outer waters is ωB97M-V's, plus what CCSD(T) changes in the reaction without them, in which each proton is for this counted as H₃O⁺ less H₂O. There is none if a species has another form among the waters.", "free_energies": "All methods share the terms for nuclear motion: a rigid rotor with B3LYP-D4's unscaled harmonic vibrations, from differences of its forces, with Grimme's free-rotor entropy for modes under about 100 cm⁻¹. Small imaginary wavenumbers, which waters' nearly free turns often give, count as real. The terms include the spin's multiplicity and the symmetry number, which for a complex and its clusters is that of its donors on the nearest ideal polyhedron, halved if it's chiral and its ligand isn't. A linear complex has the whole molecule's, if that is larger. Other forms, conformers and orbital degeneracy aren't counted. Solutes are at 1 mol/L, and water is the pure liquid.", "energies": "Final energies are single points by PySCF, in the def2-TZVPD basis with density fitting, in SMD's continuum of water at 25 °C, with SMD18's radii for Br and I and at least 2 Å for each metal. Elements past Kr have def2's scalar-relativistic core potentials, and there is no other relativity, no spin–orbit coupling and no counterpoise correction. The second continuum is C-PCM, with 1.2 times the van der Waals radii (1.32 Å for H, and at least 2.4 Å for metals) and no surface tensions. The values in a vacuum are on the same structures. There most ions with two or more negative charges don't bind their last electrons, which only the basis holds in. Open shells are unrestricted. Several fillings of the centre's open shell were tried where its levels lie close.", "water": "With outer waters, a water molecule's chemical potential is the step from (H₂O)₁₂ to (H₂O)₁₃, by the means of about 16 searches of each. Without them, it's that of one molecule in the continuum, at 55.34 mol/L.", "properties": "Charges, spins and Wiberg's bond orders are of ωB97M-V's orbitals in SMD, in intrinsic atomic orbitals that are built on the free atoms' Hartree–Fock orbitals. The frontier levels are that calculation's too, where the lowest empty one is often a diffuse state, and the dipole is about the centre of mass.", "tests": "Of 464 species that were searched again with twice the starts, 13 came out over 14 kJ/mol lower with outer waters, which is 2.5 powers of ten in a constant, and 13 as much higher. The largest fall was 25 kJ/mol. Of 925 searches of outer waters on ions that had several, 1 ended over 25 kJ/mol above their middle one, or the lower of two. Such a stray is left out, but wouldn't be noticed in a complex with a ligand, which nearly always has only one. In 189 reactions with no outer waters, ωB97M-V/def2-QZVPPD was 2.9 kJ/mol from the main method on average (4.2% of their free energies' mean size). In 189 reactions with no outer waters, ωB97M-V by Psi4 was 0.9 kJ/mol from the main method on average (1.3% of their free energies' mean size).", "runs": "The runs below include those on rival forms, whose warnings needn't apply to the forms that are used."}, "results": [{"model": "with 12 outer waters", "equation": "[Ru(H₂O)₆]³⁺ + CH₅N ⇌ [Ru(CH₅N)(H₂O)₅]³⁺ + H₂O", "known_error": "Against 553 binding constants that were measured, or follow from measured constants, ωB97M-V's values with 12 outer waters were 2.5 powers of ten off on average (50% of their mean size), with a mean error of +1.8. The other methods' average misses were: PBE0-D3(BJ) 3.3, r²SCAN-D4 2.9, CCSD(T) 2.5 (on 131). Between like-charged cases that differ only in the ion or the ligand, the 2741 changes were off by 67% of their measured mean size, and 92% of the 1754 of a power of ten or more had the right sign. Within one oxidation state, the 2708 changes were off by 67% of their measured mean size, and 92% of the 1736 of a power of ten or more had the right sign. The check of ωB97M-V, whose marks were 2 powers of ten, 50% and 85%, was missed. For the 270 with a ligand that we class, like this one, as binding by one donor, the mean error was +0.3, with a standard deviation of 1.9. For the 2 with this ligand, the mean error was +2.9. Too few have this case's charges or this ion to give an error for those.", "scatter": "Independent searches of one solute's outer waters scatter by about 6 kJ/mol, which here is a standard deviation of about 1.3 in the value.", "log₁₀ K of binding": {"ωB97M-V": 10.8, "PBE0-D3(BJ)": 11.3, "r²SCAN-D4": 11.3}, "agreement": "The 3 methods agree in sign, and span 0.5, or 5% of ωB97M-V's value. They share the structures and the model of the water, whose errors aren't in that spread."}, {"model": "with no outer waters", "equation": "[Ru(H₂O)₆]³⁺ + CH₅N ⇌ [Ru(CH₅N)(H₂O)₅]³⁺ + H₂O", "known_error": "Against 553 binding constants that were measured, or follow from measured constants, ωB97M-V's values with no outer waters were 9.3 powers of ten off on average (185% of their mean size), with a mean error of +9.3. The other methods' average misses were: PBE0-D3(BJ) 10.0, r²SCAN-D4 10.1, LC-ωPBE-D3(BJ) 10.4, CCSD(T) 9.1 (on 188). Between like-charged cases that differ only in the ion or the ligand, the 2741 changes were off by 121% of their measured mean size, and 93% of the 1754 of a power of ten or more had the right sign. Within one oxidation state, the 2708 changes were off by 120% of their measured mean size, and 93% of the 1736 of a power of ten or more had the right sign. The check of ωB97M-V, whose marks were 2 powers of ten, 50% and 85%, was missed. For the 270 with a ligand that we class, like this one, as binding by one donor, the mean error was +6.9, with a standard deviation of 5.1. For the 2 with this ligand, the mean error was +3.0. Too few have this case's charges or this ion to give an error for those.", "log₁₀ K of binding": {"ωB97M-V": 11.5, "PBE0-D3(BJ)": 12.7, "r²SCAN-D4": 12.2, "LC-ωPBE-D3(BJ)": 12.5}, "agreement": "The 4 methods agree in sign, and span 1.2, or 10% of ωB97M-V's value. They share the structures and the model of the water, whose errors aren't in that spread.", "in_another_continuum": {"ωB97M-V in C-PCM": 14.0}}], "free_energy's_parts_kJ_per_mol": {"ωB97M-V energy in a vacuum": -142.4, "ωB97M-V SMD solvation": 60.5, "B3LYP-D4 nuclear motion, with spin and symmetry": 16.3, "total with no outer waters": -65.7, "ωB97M-V change to the model with outer waters": 3.9, "total with 12 outer waters": -61.7}, "species": [{"species": "[Ru(H₂O)₆]³⁺", "spin": "doublet", "spins_tried": ["doublet"], "ωB97M-V_⟨S²⟩": 0.752, "coordination_number": 6, "shape": "octahedral", "bonds_to_the_centre": [{"donor": "H₂O", "B3LYP-D4_lengths_Å": [2.025, 2.026, 2.033, 2.034, 2.084, 2.084], "ωB97M-V_bond_orders": [0.41, 0.41, 0.41, 0.41, 0.35, 0.35]}], "ωB97M-V_charges_e": {"Ru": 1.47, "H₂O, on average": 0.26}, "ωB97M-V_spin_on_the_centre": 0.92, "most_positive_proton": {"on": "O", "ωB97M-V_charge_e": 0.459, "B3LYP-D4_bond_length_Å": 0.975}, "ωB97M-V_levels_eV": {"highest filled": -10.667, "lowest empty": -1.834}, "ωB97M-V_dipole_D": 0.03, "ωB97M-V_SMD_solvation_energy_kJ_per_mol": -1990.6, "B3LYP-D4_zero_point_energy_kJ_per_mol": 409.2, "symmetry_number": 24, "searched": {"relaxations by the learned potential": 396, "constitutions ranked by DFT": 6, "forms that DFT began to relax": 10}, "its_clusters_with_outer_waters": [{"hydrogen_bonds_given_to_the_outer_waters": 12, "hydrogen_bonds_taken_from_them": 2, "ωB97M-V_charge_on_them_e": 0.99, "B3LYP-D4_bonds_to_the_centre_Å": {"H₂O": [2.018, 2.02, 2.039, 2.05, 2.105, 2.11]}, "ωB97M-V_chemical_potential_less_that_with_no_outer_waters_kJ_per_mol": -108.7}, {"hydrogen_bonds_given_to_the_outer_waters": 12, "hydrogen_bonds_taken_from_them": 2, "ωB97M-V_charge_on_them_e": 0.98, "B3LYP-D4_bonds_to_the_centre_Å": {"H₂O": [2.026, 2.027, 2.041, 2.057, 2.096, 2.103]}, "ωB97M-V_chemical_potential_less_that_with_no_outer_waters_kJ_per_mol": -104.3}, {"hydrogen_bonds_given_to_the_outer_waters": 12, "hydrogen_bonds_taken_from_them": 2, "ωB97M-V_charge_on_them_e": 1.02, "B3LYP-D4_bonds_to_the_centre_Å": {"H₂O": [2.021, 2.027, 2.031, 2.058, 2.094, 2.121]}, "ωB97M-V_chemical_potential_less_that_with_no_outer_waters_kJ_per_mol": -104.6}]}, {"species": "CH₅N", "spin": "singlet", "most_positive_proton": {"on": "N", "ωB97M-V_charge_e": 0.294, "B3LYP-D4_bond_length_Å": 1.022}, "ωB97M-V_most_negative_donor's_charge_e": -0.73, "ωB97M-V_levels_eV": {"highest filled": -9.312, "lowest empty": 1.459}, "ωB97M-V_dipole_D": 1.86, "ωB97M-V_SMD_solvation_energy_kJ_per_mol": -15.6, "B3LYP-D4_zero_point_energy_kJ_per_mol": 166.5, "symmetry_number": 1, "searched": {"relaxations by the learned potential": 88, "constitutions ranked by DFT": 1, "forms that DFT began to relax": 2}, "its_clusters_with_outer_waters": [{"hydrogen_bonds_given_to_the_outer_waters": 1, "hydrogen_bonds_taken_from_them": 1, "ωB97M-V_charge_on_them_e": -0.14, "ωB97M-V_chemical_potential_less_that_with_no_outer_waters_kJ_per_mol": 17.2}, {"hydrogen_bonds_given_to_the_outer_waters": 1, "hydrogen_bonds_taken_from_them": 1, "ωB97M-V_charge_on_them_e": -0.12, "ωB97M-V_chemical_potential_less_that_with_no_outer_waters_kJ_per_mol": 16.0}, {"hydrogen_bonds_given_to_the_outer_waters": 0, "hydrogen_bonds_taken_from_them": 1, "ωB97M-V_charge_on_them_e": -0.13, "ωB97M-V_chemical_potential_less_that_with_no_outer_waters_kJ_per_mol": 8.6}]}, {"species": "[Ru(CH₅N)(H₂O)₅]³⁺", "spin": "doublet", "spins_tried": ["doublet"], "ωB97M-V_⟨S²⟩": 0.753, "coordination_number": 6, "shape": "octahedral", "opposite_each_other": ["H₂O and H₂O", "H₂O and H₂O", "H₂O and amine N of CH₅N"], "bonds_to_the_centre": [{"donor": "amine N of CH₅N", "B3LYP-D4_lengths_Å": [2.08], "ωB97M-V_bond_orders": [0.51]}, {"donor": "H₂O", "B3LYP-D4_lengths_Å": [2.036, 2.039, 2.044, 2.048, 2.133], "ωB97M-V_bond_orders": [0.4, 0.4, 0.4, 0.39, 0.28]}], "ωB97M-V_charges_e": {"Ru": 1.4, "CH₅N": 0.37, "H₂O, on average": 0.25}, "ωB97M-V_spin_on_the_centre": 0.94, "most_positive_proton": {"on": "O", "ωB97M-V_charge_e": 0.458, "B3LYP-D4_bond_length_Å": 0.974}, "ωB97M-V_levels_eV": {"highest filled": -10.667, "lowest empty": -1.7}, "ωB97M-V_dipole_D": 2.35, "ωB97M-V_SMD_solvation_energy_kJ_per_mol": -1914.8, "B3LYP-D4_zero_point_energy_kJ_per_mol": 522.0, "symmetry_number": 4, "searched": {"relaxations by the learned potential": 396, "constitutions ranked by DFT": 6, "forms that DFT began to relax": 10}, "B3LYP-D4_harmonic_wavenumbers_cm⁻¹": "27i 96 114 144 156 171 181 185 191 198 212 226 267 274 290 305 359 383 396 432 440 455 482 504 525 537 550 611 722 768 785 809 858 961 1034 1058 1109 1305 1342 1448 1458 1484 1582 1599 1600 1622 1645 1670 3063 3156 3183 3437 3495 3688 3695 3695 3701 3714 3764 3772 3773 3776 3786", "B3LYP-D4_atoms_Å": "Ru 0.000 0.000 0.000; C 0.340 2.730 1.405; N 0.728 1.301 1.450; H 0.894 3.286 2.175; H -0.736 2.825 1.596; H 0.576 3.145 0.417; H 1.753 1.241 1.400; H 0.488 0.919 2.372; O 1.076 0.948 -1.457; O -1.024 -0.993 1.470; O -0.763 -1.372 -1.444; O -1.606 1.195 -0.374; O 1.556 -1.280 0.316; H 1.009 1.918 -1.513; H 0.997 0.601 -2.365; H -1.554 -0.469 2.098; H -1.583 -1.735 1.174; H -0.639 -1.114 -2.374; H -0.403 -2.274 -1.370; H -2.189 0.919 -1.104; H -2.175 1.456 0.373; H 2.077 -1.558 -0.459; H 2.169 -1.167 1.065", "its_clusters_with_outer_waters": [{"hydrogen_bonds_given_to_the_outer_waters": 11, "hydrogen_bonds_taken_from_them": 2, "ωB97M-V_charge_on_them_e": 0.86, "B3LYP-D4_bonds_to_the_centre_Å": {"amine N of CH₅N": [2.088], "H₂O": [2.023, 2.043, 2.054, 2.057, 2.166]}, "ωB97M-V_chemical_potential_less_that_with_no_outer_waters_kJ_per_mol": -97.0}], "the_first_cluster's_B3LYP-D4_atoms_Å": "Ru 0.000 0.000 0.000; C -0.148 2.780 1.319; N 0.480 1.444 1.429; H 0.298 3.467 2.054; H -1.223 2.696 1.513; H 0.008 3.179 0.310; H 1.496 1.560 1.380; H 0.285 1.071 2.365; O 0.714 1.214 -1.495; O -0.738 -1.252 1.456; O -0.425 -1.518 -1.486; O -1.889 0.736 -0.254; O 1.889 -0.683 0.239; H 1.482 1.795 -1.213; H 1.017 0.686 -2.280; H -0.918 -0.788 2.329; H -1.613 -1.691 1.178; H 0.081 -1.311 -2.309; H -0.104 -2.422 -1.212; H -2.460 0.176 -0.843; H -2.415 0.918 0.583; H 2.254 -1.301 -0.456; H 2.193 -0.995 1.149; O 0.678 -3.870 -0.805; H 0.709 -3.930 0.182; H 0.311 -4.708 -1.124; O -4.889 -1.007 2.163; H -4.253 -1.633 1.739; H -4.999 -1.326 3.071; O -2.972 -2.390 0.784; H -3.162 -2.114 -0.140; H -2.792 -3.363 0.769; O 2.582 -1.614 2.579; H 3.516 -1.867 2.642; H 2.082 -2.459 2.509; O -1.245 0.220 3.566; H -2.042 0.650 3.170; H -1.539 -0.193 4.391; O 0.740 -3.565 1.904; H 0.325 -4.178 2.530; H 0.137 -2.789 1.845; O -2.257 -5.014 0.927; H -2.516 -5.598 0.196; H -1.287 -4.985 0.886; O -3.101 -1.174 -1.689; H -3.624 -1.175 -2.505; H -2.190 -1.461 -1.923; O -3.265 1.127 1.979; H -3.740 1.968 2.060; H -3.946 0.406 2.074; O 2.718 2.673 -0.595; H 3.559 2.194 -0.658; H 2.876 3.515 -1.050; O 2.751 -2.332 -1.665; H 2.136 -3.075 -1.453; H 3.650 -2.693 -1.619; O 1.374 -0.639 -3.312; H 2.058 -1.243 -2.941; H 1.454 -0.666 -4.277"}], "run_times": ["a search by a learned potential (OrbMol-v2, with a cheap continuum), with single points by B3LYP-D4 in C-PCM water in PySCF, 6 runs (3 to 26 atoms): 18 to 207 s each on 8 vCPUs (AMD EPYC, Intel Xeon).", "relaxation of the likeliest forms by B3LYP-D4 in C-PCM water, in PySCF, 5 runs (19 to 23 atoms): 486 to 2,067 s each on 8 vCPUs (AMD EPYC, Intel Xeon).", "a search by a learned potential (OrbMol-v2, with a cheap continuum), with single points and forces by B3LYP-D4 in C-PCM water in PySCF, 2 runs (19 to 23 atoms): 160 to 268 s each on 8 vCPUs (AMD EPYC, Intel Xeon).", "relaxation of the likeliest forms by B3LYP-D4 in C-PCM water, in PySCF, 2 runs (3 to 7 atoms): 17 to 32 s each on 4 vCPUs (AMD EPYC).", "vibrations by B3LYP-D4 in C-PCM water, in PySCF, 2 runs (3 to 7 atoms): 5 to 25 s each on 4 vCPUs (AMD EPYC).", "def2-TZVPD single points in PySCF, in four functionals in SMD water, and in ωB97M-V also in C-PCM and a vacuum, 11 runs (3 to 23 atoms): 11 to 819 s each on 4 vCPUs (AMD EPYC, Intel Xeon).", "vibrations by B3LYP-D4 in C-PCM water, in PySCF, 3 runs (19 to 23 atoms): 388 to 716 s each on 16 vCPUs (AMD EPYC).", "a search of outer waters by a learned potential (OrbMol-v2, with a cheap continuum), 7 runs (43 to 59 atoms): 645 to 1,210 s each on 32 vCPUs (AMD EPYC).", "relaxation with outer waters by B3LYP-D4 in C-PCM water, in PySCF, 7 runs (43 to 59 atoms): 284 to 1,447 s each on 16 vCPUs (AMD EPYC, Intel Xeon).", "vibrations with outer waters by B3LYP-D4 in C-PCM water, in PySCF, 16 runs (43 to 59 atoms): 957 to 2,388 s each on 32 vCPUs (AMD EPYC).", "def2-TZVPD single points in PySCF, in three functionals in SMD water, 3 runs (55 atoms): 1,145 to 2,246 s each on 16 vCPUs (AMD EPYC).", "def2-TZVPD single points in PySCF, in three functionals in SMD water, 3 runs (43 atoms): 706 to 747 s each on 8 vCPUs (AMD EPYC).", "def2-TZVPD single points in PySCF, in three functionals in SMD water (59 atoms): 1,176 s on 32 vCPUs (Intel Xeon)."]}